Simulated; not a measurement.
{"formula": "Pd7BiSb2", "space_group": "I4/mmm", "property": "electric field gradients and quadrupole couplings", "method": {"name": "r²SCAN", "program": "our DFT code", "known_error": "In our tests on 74 crystals, 83 quadrupole couplings of various elements lay typically 10% from the measured ones, and within 25% four times in five, though small ones can be far off."}, "notes": ["The gradients are for atoms at rest. Vzz is the tensor's principal value of largest size. A coupling is the size of eQVzz/h, for the isotope's tabulated quadrupole moment Q (Stone, IAEA, INDC(NDS)-0833, 2021, and for Bi arXiv:2503.19488). A site's number counts its element's sites in the structure's order. The gradients are calculated with harder PAW data than usual, which can change the gradients at elements other than Bi by about a tenth.", "Spin–orbit coupling is left out, which can move the gradients at and beside Bi and Sb. In our tests it moved some heavy elements' by next to nothing, and Bi's in Bi₂Se₃ by over half."], "caution": "Some of these results are doubtful; see the notes after them.", "values": {"sites": {"Pd1": {"Vzz_1e21_V_per_m2": -5.41, "asymmetry": 0.0, "isotope": "105Pd", "quadrupole_coupling_size_MHz": 86.4, "highest_NQR_line_MHz": 25.9}, "Pd2": {"Vzz_1e21_V_per_m2": 3.18, "asymmetry": 0.0, "isotope": "105Pd", "quadrupole_coupling_size_MHz": 50.8, "highest_NQR_line_MHz": 15.2}, "Pd3": {"Vzz_1e21_V_per_m2": 3.96, "asymmetry": 0.5, "isotope": "105Pd", "quadrupole_coupling_size_MHz": 63.2, "highest_NQR_line_MHz": 18.1}, "Bi": {"Vzz_1e21_V_per_m2": 9.04, "asymmetry": 0.0, "Vzz_axis": "along c", "isotope": "209Bi", "quadrupole_coupling_size_MHz": 92.2, "highest_NQR_line_MHz": 15.4}, "Sb": {"Vzz_1e21_V_per_m2": -5.16, "asymmetry": 0.0, "isotope": "121Sb", "quadrupole_coupling_size_MHz": 67.8, "highest_NQR_line_MHz": 20.3}}}, "structure": {"cell": {"a": 4.11, "c": 21.896}, "sites": [["Pd", "2a", 0, 0, 0], ["Pd", "4d", 0, 0.5, 0.25], ["Pd", "8g", 0, 0.5, 0.0946], ["Bi", "2b", 0, 0, 0.5], ["Sb", "4e", 0, 0, 0.1704]], "relaxed_in": "r²SCAN", "starting_structure": "a calculated one from the Alexandria database"}, "ground_state": {"method": "r²SCAN", "program": "our DFT code", "energy_above_hull_meV_per_atom": 71, "magnetic_order": "none"}, "notes_on_the_results": {"notes": ["By Löwdin's projections, Bi's p orbital along the axis of Vzz holds 1.06 electrons, and the two across it 1.06 each on average. These counts move charge from anions to cations, so they compare only between sites with like neighbours, and to about 0.03 electron. In our tests an imbalance of under 0.2 electron followed the gradient poorly.", "The gradient at Pd1, Pd2 and Pd3 is what is left of large parts that cancel. In our repeats of gradients over 0.3 × 10²¹ V/m² that passed our other checks, our DFT code's and VASP's sizes differed by over a quarter at 3 of 36 sites of Pd and 12 of 55 of Pt.", "At Pd1, Pd2, Pd3 and Sb, a coarser mesh of k-points may change the gradient by up to a quarter, or by 0.04 × 10²¹ V/m² where it is small."]}, "run_times": {"this_property": ["Our DFT code, r²SCAN single point with electric field gradients (10 atoms, 2,304 k-points, 800 eV cutoff): 70 s on 16 vCPUs (Intel Xeon).", "Our DFT code, r²SCAN single point with electric field gradients (10 atoms, 1,024 k-points, 800 eV cutoff): 98 s on 4 vCPUs (AMD EPYC).", "Our DFT code, r²SCAN single point (10 atoms, 576 k-points): 29 s on 4 vCPUs (AMD EPYC).", "Together these used 27 vCPU-minutes."]}}